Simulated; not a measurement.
{"formula": "MgAu2Zn", "space_group": "P4/mmm", "property": "Bader charges", "method": {"name": "r²SCAN, with Bader's analysis of the density", "program": "our DFT code", "known_error": "In our tests on over 100 crystals, our DFT code's and VASP's mean charges of an element differed by 0.01 e in the median, and by about 0.3 e at most, in perchlorates, where our DFT code's match a calculation with all the electrons."}, "notes": ["A Bader charge is not an oxidation state: in a salt it's usually smaller, and in an alloy it also counts how the atoms share the space.", "Our own script averages the atoms' charges, and gives any maximum of the density on a bond between two like atoms of a non-metal or metalloid to those atoms.", "Electrons between the atoms, as in an electride, count as an atom's unless the density has a maximum there.", "The values leave out spin–orbit coupling."], "caution": "The crystal's structure or ground state is in some doubt; see the notes after the results.", "values": {"mean_charges_e": {"Mg": 1.63, "Au": -1.07, "Zn": 0.51}, "mean_basin_volumes_Å3": {"Mg": 5.4, "Au": 24.0, "Zn": 12.5}}, "structure": {"cell": {"a": 4.418, "c": 3.373}, "sites": [["Mg", "1a", 0, 0, 0], ["Au", "2e", 0, 0.5, 0.5], ["Zn", "1c", 0.5, 0.5, 0]], "relaxed_in": "r²SCAN", "starting_structure": "a calculated one from the Open Quantum Materials Database"}, "ground_state": {"method": "r²SCAN", "program": "our DFT code", "energy_above_hull_meV_per_atom": 17, "magnetic_order": "none"}, "notes_on_the_results": {"notes": ["The remaining notes are on the crystal's structure and ground state.", "The crystal lies 17 meV per atom above another structure of this formula, one from OQMD in space group P6_3/mmc."]}, "run_times": {"this_property": ["Our DFT code, r²SCAN single point with Bader charges (4 atoms, 3,146 k-points): 15 s on 4 vCPUs (AMD EPYC)."]}}